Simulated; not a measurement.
{"formula": "Cs2NpBr6", "space_group": "Fm-3m", "property": "magnetic ordering temperature, exchange couplings and magnons", "method": {"name": "r²SCAN+U (U = 1 eV on Np) fit to collinear orders' energies, with a classical Monte Carlo", "program": "The DFT code and UppASD 6.0.2", "known_error": "Our tests had too few crystals with such spins to give its error."}, "notes": ["The couplings are from the energies of collinear orders, with the relaxed crystal held. 8 runs were made, in cells of up to 36 atoms. The k-meshes have 9 to 18 points.", "The Curie–Weiss temperature is much rougher than an ordering temperature, and can have the wrong sign where couplings compete.", "With the same couplings, quantum spins S would have mean-field and Curie–Weiss temperatures (S + 1)/S times as large as these classical ones.", "With a U the couplings and magnons may still be too strong. Classical spins order too low, which can hide that in the temperature.", "The remaining notes are on the crystal's structure and ground state.", "One compound that might be among its lowest competing phases, CsNp₂Br₇ (structure by analogy, space group Pnma, with 40 atoms in its primitive cell), went uncalculated, so the energy above the hull may be too low.", "The ground state's moments on neptunium are the spins alone, without the orbital moments that spin–orbit coupling brings. The real moments on neptunium, and their order, may be quite different, or they may vanish.", "With spin–orbit coupling a gap in r²SCAN+U is usually too narrow, so it needn't be nearer the real one than the gap without.", "r²SCAN+U can choose the wrong magnetic order, or give one to a crystal that really has none."], "caution": "Some of these results are doubtful; see the notes after them.", "values": {"neel_temperature_K": null}, "structure": {"cell": {"a": 11.193}, "sites": [["Cs", "8c", 0.25, 0.25, 0.25], ["Np", "4a", 0, 0, 0], ["Br", "24e", 0.2473, 0, 0]], "relaxed_in": "r²SCAN+U (U = 1 eV on Np)", "starting_structure": "a calculated one from the Materials Project"}, "ground_state": {"method": "r²SCAN+U", "program": "dft", "energy_above_hull_meV_per_atom": 0, "magnetic_order": "antiferromagnetic"}, "notes_on_the_results": {"notes": ["Because of the f moments of Np, none of the figures below is given as a value.", "They are fitted to E = −Σ J e·e over pairs of unit vectors, so a positive J favours parallel spins. There is 1 coupling, out to 7.9 Å, which takes in those of longer bonds. The fit misses the energies by 0.00 meV per spin, where those energies span 0.51 meV per spin. The spins are Np 3.0 μB, by the orders' net moments. Spin–orbit coupling is left out, and the functional describes the f moments of Np badly, so what follows may be far from the truth.", "The chief couplings in meV, each with the first atom's number of such neighbours and how their spins lie: Np–Np −0.06 (12 at 7.91 Å, 67% opposed).", "All of one atom's couplings add up to: Np +0.25 meV. In such a sum each counts as positive where it favours this order. In the model, parallel spins lie 0.51 meV per spin above this order, with the structure held.", "In the model this order is stable against every small turn, so no spiral, canting or other order lies lower.", "In a classical Monte Carlo (UppASD) it orders at 0.33 K, against 0.98 K in mean field. In two directions or three the order has next to no stiffness against a slow twist, since its couplings are weak there, or cancel. The Monte Carlo's figure then rests on what little holds the order together, and on the shape of the sample that was simulated, so it isn't given as a value. Whether and where the real crystal orders would also depend on quantum fluctuations and on the anisotropy, which is left out. The Curie–Weiss temperature is −2.9 K.", "Magnons, by UppASD's linear spin-wave theory without anisotropy: their band is 0.34 meV wide, and long waves travel at 0.29 km/s in the fastest direction. The long waves' speed in the slowest direction couldn't be settled.", "The remaining notes are on the crystal's structure and ground state.", "The crystal's relaxation began in space group I4/mmm with 9 atoms in the primitive cell, and ended within 0.03 Å of the higher symmetry of space group Fm-3m.", "The spins lie 7.9 Å or more apart and hardly couple, so they would be paramagnetic at all but the lowest temperatures."]}, "run_times": {"this_property": ["r²SCAN+U single point, 4 runs (18 atoms, spin-polarised): from 33 s to 77 s (both of those: 18 k-points) on 4 vCPUs (AMD EPYC), summing to 3.8 min.", "r²SCAN+U single point, 4 runs (36 atoms, 9 k-points, spin-polarised): 28 to 58 s each on 16 vCPUs (AMD EPYC), summing to 3.0 min.", "UppASD, classical Heisenberg Monte Carlo temperature scan with the model's ground state and spin waves (2 spins and 12 couplings per cell, supercells of some thousands of spins): 15 s on 16 vCPUs (Intel Xeon).", "Together these used 67 vCPU-minutes."]}}